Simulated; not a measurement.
{"formula": "Hf2Se3S3", "space_group": "Pm", "property": "infrared spectrum", "method": {"name": "r²SCAN+rVV10, from the harmonic vibrations at Γ and the Born charges, with the response to a field in r²SCAN", "program": "dft", "known_error": "In our tests of r²SCAN on 200 measured infrared and Raman lines of 41 crystals, half of the frequencies were within 1.6% and nine in ten within 7%, soft ones worst, but no intensity was compared with a measurement."}, "notes": ["By symmetry, the optical modes are 14A′ + 7A″, seen in both Raman and infrared spectra.", "Only a few kinds of bond are examined in naming a mode's motion, so it may also stretch others.", "The lines are at their harmonic, transverse frequencies. Stability away from Γ wasn't calculated. Intensities are areas, averaged over directions and for a mole of the formula as it's written. A relative one has the largest as 100. Brackets give the direction of the field that is absorbed. Only the main shares of the kinetic energy are given.", "The values leave out spin–orbit coupling."], "caution": "Some of these results are doubtful; see the notes after them.", "structure": {"cell": {"a": 5.304, "b": 3.669, "c": 9.308, "beta": 97.9}, "sites": [["Hf", "1a", 0, 0, 0], ["Hf", "1b", 0.425, 0.5, 0.6785], ["Se", "1a", 0.1709, 0, 0.4957], ["Se", "1a", 0.4748, 0, 0.8953], ["Se", "1b", 0.9495, 0.5, 0.7838], ["S", "1a", 0.5958, 0, 0.5216], ["S", "1b", 0.238, 0.5, 0.1625], ["S", "1b", 0.8454, 0.5, 0.1655]], "relaxed_in": "r²SCAN+rVV10", "starting_structure": "a calculated one from the Materials Project"}, "values": {"infrared_active_lines": 21, "strongest_line_cm-1": 199, "its_intensity_km_per_mol": 289, "total_intensity_km_per_mol": 1149, "highest_polar_longitudinal_frequency_cm-1": 524, "lines": [{"frequency_cm-1": 65, "symmetry": "A′ (⊥ b)", "relative_intensity": 0, "raman_active": true, "kinetic_energy": "Hf 52%, Se 28%, S 20%"}, {"frequency_cm-1": 72, "symmetry": "A″ (∥ b)", "relative_intensity": 0, "raman_active": true, "kinetic_energy": "Hf 59%, Se 28%"}, {"frequency_cm-1": 89, "symmetry": "A′ (⊥ b)", "relative_intensity": 0, "raman_active": true, "kinetic_energy": "Se 54%, S 25%, Hf 21%"}, {"frequency_cm-1": 94, "symmetry": "A″ (∥ b)", "relative_intensity": 3, "raman_active": true, "kinetic_energy": "Se 60%, S 24%, Hf 16%", "motion": "turns SeS groups"}, {"frequency_cm-1": 113, "symmetry": "A′ (⊥ b)", "relative_intensity": 0, "raman_active": true, "kinetic_energy": "Hf 61%, S 28%"}, {"frequency_cm-1": 116, "symmetry": "A′ (⊥ b)", "relative_intensity": 0, "raman_active": true, "kinetic_energy": "S 71%, Hf 18%"}, {"frequency_cm-1": 137, "symmetry": "A″ (∥ b)", "relative_intensity": 0, "raman_active": true, "kinetic_energy": "Se 94%", "motion": "stretches Hf–Se"}, {"frequency_cm-1": 143, "symmetry": "A″ (∥ b)", "relative_intensity": 11, "raman_active": true, "kinetic_energy": "S 91%", "motion": "turns S₂ groups"}, {"frequency_cm-1": 144, "symmetry": "A″ (∥ b)", "relative_intensity": 56, "raman_active": true, "kinetic_energy": "Se 71%, Hf 16%", "motion": "stretches Hf–Se"}, {"frequency_cm-1": 161, "symmetry": "A′ (⊥ b)", "relative_intensity": 29, "raman_active": true, "kinetic_energy": "Se 78%", "motion": "stretches Hf–Se"}, {"frequency_cm-1": 189, "symmetry": "A′ (⊥ b)", "relative_intensity": 22, "raman_active": true, "kinetic_energy": "Se 68%, Hf 24%", "motion": "stretches Hf–Se"}, {"frequency_cm-1": 199, "symmetry": "A″ (∥ b)", "relative_intensity": 100, "raman_active": true, "kinetic_energy": "S 67%, Hf 26%", "motion": "stretches Hf–S"}, {"frequency_cm-1": 206, "symmetry": "A′ (⊥ b)", "relative_intensity": 1, "raman_active": true, "kinetic_energy": "Se 85%", "motion": "stretches Hf–Se"}, {"frequency_cm-1": 213, "symmetry": "A′ (⊥ b)", "relative_intensity": 1, "raman_active": true, "kinetic_energy": "Se 86%", "motion": "stretches Hf–Se"}, {"frequency_cm-1": 213, "symmetry": "A″ (∥ b)", "relative_intensity": 95, "raman_active": true, "kinetic_energy": "S 76%, Hf 23%", "motion": "shifts S₂ groups"}, {"frequency_cm-1": 227, "symmetry": "A′ (⊥ b)", "relative_intensity": 14, "raman_active": true, "kinetic_energy": "Se 69%, Hf 27%", "motion": "stretches Hf–Se"}, {"frequency_cm-1": 239, "symmetry": "A′ (⊥ b)", "relative_intensity": 6, "raman_active": true, "kinetic_energy": "S 65%, Hf 20%, Se 16%", "motion": "stretches Hf–S"}, {"frequency_cm-1": 252, "symmetry": "A′ (⊥ b)", "relative_intensity": 11, "raman_active": true, "kinetic_energy": "S 75%, Hf 22%", "motion": "stretches Hf–S"}, {"frequency_cm-1": 256, "symmetry": "A′ (⊥ b)", "relative_intensity": 12, "raman_active": true, "kinetic_energy": "S 77%, Hf 21%", "motion": "stretches Hf–S"}, {"frequency_cm-1": 410, "symmetry": "A′ (⊥ b)", "relative_intensity": 24, "raman_active": true, "kinetic_energy": "S 77%, Se 21%", "motion": "stretches Se–S"}, {"frequency_cm-1": 522, "symmetry": "A′ (⊥ b)", "relative_intensity": 11, "raman_active": true, "kinetic_energy": "S 100%", "motion": "stretches S–S"}]}, "ground_state": {"method": "r²SCAN+rVV10", "program": "dft", "energy_above_hull_meV_per_atom": 63, "magnetic_order": "none"}, "notes_on_the_results": {"notes": ["The second strongest line, at 213 cm⁻¹, is 95% as strong as the strongest, so a small error could make them change places.", "The Born charges, as means over directions and each element's atoms, are 3.46 for Hf, −1.34 for Se and −0.96 for S. A line's dipole needn't follow from the mean Born charges, since their principal values run from 1.85 to 5.71 for Hf, from −2.27 to 0.62 for Se and from −1.75 to −0.01 for S.", "The remaining notes are on the crystal's structure and ground state.", "At its size, the gap in r²SCAN+rVV10 is typically 20 to 40% too narrow, by our tests, and can be under half the real one."]}, "run_times": {"this_property": ["r²SCAN+rVV10 finite-difference Γ-point phonons with their ground state (8 atoms, 126 k-points): 9 s on one H100 GPU.", "r²SCAN DFPT permittivity and Born charges with their ground state (8 atoms, 126 k-points, 280-point k-mesh for the density and further k-points of its own for the field's response): 5.3 min on 4 vCPUs (Intel Xeon 6975P-C).", "Together these used 21 vCPU-minutes and 9 s of an H100."]}}